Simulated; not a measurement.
{"formula": "Cs3Zn(NO3)I4", "space_group": "Pnma", "property": "relaxed structure and formation energy", "method": {"name": "r²SCAN+rVV10", "program": "dft"}, "notes": ["A learned potential took the relaxation's first steps, and DFT finished it. No distortion of lower symmetry was looked for, except any that an order of spins or orbitals brings, so the crystal may be unstable against one.", "The values with spin–orbit coupling rest on a further run, with no atom moved. All the others leave it out.", "The hull is built from a list of measured and predicted phases of these elements, in the same method. Most of those were relaxed by a learned potential and then loosely by DFT, which in a few left the potential's cell as it was.", "A label such as Cs1 counts that element's sites, in the structure's order.", "Our list of phases has no other structure of this formula, so none was compared.", "The gap in r²SCAN+rVV10 is typically 20 to 30% too narrow, by our tests.", "With spin–orbit coupling a gap in r²SCAN+rVV10 is usually too narrow, so it needn't be nearer the real one than the gap without."], "caution": "Some of these results are doubtful; see the notes after them.", "structure": {"cell": {"a": 9.959, "b": 11.514, "c": 14.065}, "sites": [["Cs", "4c", 0.0704, 0.25, 0.053], ["Cs", "8d", 0.0982, 0.0099, 0.3191], ["Zn", "4c", 0.1723, 0.25, 0.5978], ["N", "4c", 0.321, 0.25, 0.2726], ["I", "4c", 0.1228, 0.25, 0.7799], ["I", "4c", 0.4534, 0.25, 0.0063], ["I", "8d", 0.2011, 0.5588, 0.0561], ["O", "4c", 0.2013, 0.25, 0.2443], ["O", "8d", 0.1202, 0.6554, 0.7874]], "relaxed_in": "r²SCAN+rVV10", "before_relaxation": {"source": "a calculated one from the Materials Project", "space_group": "Pnma", "cell": {"a": 10.368, "b": 11.839, "c": 14.639}, "sites": [["Cs", "4c", 0.074, 0.25, 0.0539], ["Cs", "8d", 0.0997, 0.0122, 0.319], ["Zn", "4c", 0.1751, 0.25, 0.599], ["N", "4c", 0.3233, 0.25, 0.272], ["I", "4c", 0.125, 0.25, 0.7756], ["I", "4c", 0.4602, 0.25, 0.0002], ["I", "8d", 0.1989, 0.5634, 0.0564], ["O", "4c", 0.2066, 0.25, 0.2447], ["O", "8d", 0.1194, 0.6569, 0.7864]]}}, "values": {"formation_energy_eV_per_atom": -1.274, "energy_above_hull_meV_per_atom": 37, "cohesive_energy_eV_per_atom": 3.21, "band_gap_eV": 3.63, "gap_is_direct": true, "least_direct_gap_eV": 3.63, "density_g_per_cm3": 4.26, "volume_Å3_per_atom": 33.6, "magnetic_order": "none", "formation_energy_with_spin_orbit_eV_per_atom": -1.266, "band_gap_with_spin_orbit_eV": 3.37, "least_direct_gap_with_spin_orbit_eV": 3.37, "dimensions_of_bonding": 3, "is_polar": false, "nearest_neighbours_Å": {"N–O": 1.25, "Zn–I": 2.6, "Cs–O": 2.99}, "neighbours": {"Cs1": "3 O (1 at 2.99 and 2 at 3.13 Å) and 6 I at 3.79 to 3.88 Å", "Cs2": "3 O (2 at 3.13 and 1 at 3.30 Å), 7 I at 3.92 to 4.40 Å and 1 Zn at 4.19 Å", "Zn": "4 I (2 at 2.60, 1 at 2.61 and 1 at 2.63 Å) [ZnI₄ tetrahedron, angles 106 to 115°]", "N": "3 O (2 at 1.25 and 1 at 1.26 Å)", "I1 and I2": "1 Zn at 2.61 to 2.63 Å and 5 Cs at 3.87 to 4.12 Å", "I3": "1 Zn at 2.60 Å and 5 Cs (4 at 3.79 to 3.93 and 1 at 4.40 Å)", "O1 and O2": "1 N at 1.25 to 1.26 Å and 3 Cs at 2.99 to 3.30 Å"}, "shortest_distances_of_other_pairs_Å": {"Cs–N": 3.49}, "lowest_mixture_of_other_formulas": [{"formula": "CsI3", "space_group": "Pnma", "share_of_atoms": 0.278, "formation_energy_eV_per_atom": -0.954, "structure_is_from": "the Materials Project"}, {"formula": "CsNO3", "space_group": "P3_1", "share_of_atoms": 0.278, "formation_energy_eV_per_atom": -1.139}, {"formula": "CsI", "space_group": "Pm-3m", "share_of_atoms": 0.25, "formation_energy_eV_per_atom": -1.802, "structure_is_from": "the Materials Project"}, {"formula": "ZnO", "space_group": "P6_3mc", "share_of_atoms": 0.167, "formation_energy_eV_per_atom": -1.665, "structure_is_from": "the Materials Project"}, {"formula": "N2", "space_group": "P4_2/mnm", "share_of_atoms": 0.028, "formation_energy_eV_per_atom": -0.047, "structure_is_from": "the Materials Project"}], "energy_above_that_mixture_meV_per_atom": 37}, "measured": ["Measured: volume 34.93 Å³/atom (diffraction)."], "notes_on_the_results": {"notes": ["The formation energy is relative to bcc Cs, hcp Zn, N₂ molecules, solid I₂ and O₂ molecules.", "The relaxed crystal is itself among the listed phases, one from the Materials Project, and the Materials Project or the COD lists a sample in its space group.", "No moments survive from a start with parallel spins.", "The band gap is direct, at Γ.", "Its band edges weren't searched for again with spin–orbit coupling, so its gap with that may be too wide."], "on_the_method": {"known_error": "On compounds with a large volume per atom in our tests, it missed measured formation enthalpies by 0.06 eV per atom and volumes by 1.7% on average. Its competing phases and elements may have used any of our builds. Put on one zero, their energies agreed within 0.13 meV per atom in nine of ten, but about one magnetic run in fifty ended in another state."}}, "run_times": {"relaxation_and_ground_state": ["The learned potential PET-MAD, first guess at the structure, which DFT may not use (48 atoms): 16 s on 4 vCPUs (AMD EPYC).", "r²SCAN+rVV10 single point, 2 runs (48 atoms): 47 s (24 k-points) and 48 s (8 k-points, spin-polarised) on 16 vCPUs (Intel Xeon).", "r²SCAN+rVV10 single point (48 atoms, 4 k-points): 50 s on 4 vCPUs (Intel Xeon).", "r²SCAN+rVV10 relaxation (48 atoms, 8 k-points, 5 steps): 77 s on 16 vCPUs (Intel Xeon).", "r²SCAN+rVV10 single point with band energies, 2 runs (48 atoms, 8 k-points): 27 s (bands at 4 k-points) and 71 s (bands at 33 k-points) on 16 vCPUs (Intel Xeon).", "r²SCAN+rVV10+SOC single point with band energies, 2 runs (48 atoms, 4 k-points, bands at 11 k-points): 2.1 to 2.7 min each on 16 vCPUs (Intel Xeon).", "Together these used 2.6 vCPU-hours."]}}